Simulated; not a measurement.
{"material": "amorphous SiO₂/largely crystalline HfO₂ with an oxide layer of 50% B and 50% Sc", "family": "dipole layers between amorphous silica and largely crystalline hafnia", "design": {"dopant": "B", "codopant": "Sc", "share": 50}, "added_cations_1e14_per_cm2": {"B": 3.63, "Sc": 3.63}, "method": "Learned potentials made this structure. NEP89 quenched the two films, and PET-MAD relaxed them, and then, with every mass set to 25 u, melted the middle of the stack at 5000 K, held it at 3200 K for 4.5 ps, cooled it to 1400 K in 9 ps and then to 100 K, and relaxed it. r²SCAN at 500 eV (PAW, Γ point, dipole correction) then relaxed it for up to 12 steps, towards 0.12 eV/Å. Atoms tagged 0 stayed where the potentials put them, and those tagged 2 moved as one body. The undoped stacks' and crystalline oxides' values were calculated beforehand in the DFT code, with the same PAW files. A threshold shift is the vacuum step of a blank, which is the same stack with a layer of HfO₂, less this stack's.", "check_against_measurements": "This method missed its check: for six elements, differences between mean shifts were 0.32 V off, where 0.25 was allowed and predicting no change gives 0.44. That supports a large change's direction, and not its size. The other quantities are unchecked. No measured shift was compared for B. Measured with Sc alone, in other stacks: −0.05 V for a whole film of its oxide, with fixed charge taken out (Adachi et al., ECS Transactions 11(4), 157, 2007).", "limits": "There is no silicon channel, gate metal or fixed charge, and the layer was put at the interface by hand. The potentials have no explicit long-range electrostatics. PET-MAD's energies favour large dipoles more than r²SCAN's do, so it probably exaggerates differences between layers. The slab's free faces can set its gap. The melt's height is fixed by an assumed volume for each oxide, which the added thickness mostly repeats.", "note": "This is one small glass. Its step scatters from glass to glass by 0.6 to 1.2 V, depending on the layer, so only the mean of many is a prediction. A state's shares are as the DFT code divides it among the atoms, and another division would give other shares.", "zero_of_the_shifts": "The blank only adds HfO₂ to HfO₂, which should shift nothing, yet its vacuum step lies 0.26 ± 0.05 V from that of the stack with no layer, for an unknown cause. So the zero of these shifts is unsure by about that much, and those from the blank were mostly more negative than the measured ones. This layer's mean shift is negative from the blank and positive from the stack with no layer, so the calculation doesn't show which way it moves a threshold.", "threshold_shift_of_all_cells_V": {"mean": -0.208, "standard_error": 0.075, "cells": 126, "mean_from_the_stack_with_no_layer": 0.061}, "r2SCAN": {"vacuum_step_hafnia_less_silica_eV": -1.373, "slab_gap_eV": 4.096, "highest_filled_state_shares": {"O": 0.94, "Si": 0.0, "Hf": 0.04, "B": 0.01, "Sc": 0.01}, "lowest_empty_state_shares": {"O": 0.39, "Si": 0.0, "Hf": 0.61, "B": 0.0, "Sc": 0.0}, "threshold_shift_V": -0.015, "largest_force_left_eV_per_angstrom": 0.136, "dopants": {"B": {"effective_coordination_number": 2.96, "oxygen_bond_angstrom": 1.376, "share_of_its_oxygens_on_Si": 0.17, "share_of_its_oxygens_on_Hf": 0.75}, "Sc": {"effective_coordination_number": 4.5, "oxygen_bond_angstrom": 2.037, "share_of_its_oxygens_on_Si": 0.41, "share_of_its_oxygens_on_Hf": 0.65}}, "Si_O_Si_bridges": 42, "oxygens_on_one_Si": 12, "O_O_bonds": 0}, "structure_from_the_learned_potentials": {"cell_angstrom": [10.5, 10.5, 28.0], "elements": "O O O Si O O Si Si O O O O O O Si O O Si Si O O O Si O O Si Si Si Si O O O Si Si O O O O O O O O O Si O Si O O O O O O Si Si Si O Si O Si O Si O O Si O Si Si O O O O O O O Hf O O O Hf O O O Hf O O O O Hf Hf Hf O Hf Hf Hf O Hf Hf O Hf O Hf Hf O O O Hf Hf O O O O O Hf O O O Hf O O O Hf Hf O Hf O Hf Hf O O O O O O O O O Hf O O O O O O O B Sc O O O O O Sc O O O O O B Sc Sc B B O O", "tags": "00101011101100111000011000001111010101111000110011001100011111110000110021212221121112122211212111211121221221111212221222212111111222112222121211111111111111111111", "positions_angstrom": [[1.993, 1.491, 8.668], [4.124, 2.274, 7.271], [10.263, 0.02, 11.446], [9.264, 4.665, 5.746], [8.62, 8.84, 9.752], [5.684, 2.677, 5.239], [4.793, 9.533, 9.239], [3.771, 4.005, 10.948], [8.14, 0.874, 10.003], [8.797, 4.752, 7.301], [6.886, 9.327, 11.612], [0.887, 5.782, 9.525], [2.145, 7.383, 7.731], [10.11, 0.345, 8.423], [6.401, 5.334, 10.482], [10.223, 8.23, 12.579], [3.756, 3.211, 9.539], [0.971, 0.713, 7.66], [4.201, 2.12, 5.665], [4.209, 0.537, 5.303], [8.827, 8.846, 5.756], [3.52, 2.067, 14.294], [8.724, 10.284, 8.99], [0.707, 1.694, 6.378], [6.186, 9.282, 5.736], [2.077, 8.446, 6.498], [9.853, 7.606, 6.066], [4.667, 9.713, 6.124], [6.037, 0.26, 11.597], [4.135, 3.194, 12.31], [6.093, 6.246, 13.435], [6.725, 4.8, 8.971], [0.854, 7.152, 8.696], [6.884, 4.889, 13.316], [7.365, 2.613, 7.37], [4.788, 5.262, 10.688], [4.688, 10.034, 7.712], [3.555, 8.743, 9.89], [0.232, 5.514, 12.148], [0.66, 8.298, 9.922], [4.411, 8.399, 12.443], [10.065, 7.369, 7.692], [2.804, 2.816, 5.092], [7.881, 3.848, 8.288], [5.143, 0.283, 10.26], [8.212, 2.265, 10.853], [1.689, 9.894, 7.103], [1.978, 3.761, 7.369], [8.032, 8.343, 14.11], [7.132, 6.777, 10.728], [3.549, 8.567, 5.823], [7.71, 10.076, 7.759], [3.186, 8.318, 11.447], [1.414, 5.695, 11.078], [2.926, 2.761, 8.238], [8.186, 3.61, 5.073], [1.425, 3.113, 5.984], [6.047, 8.513, 9.231], [9.61, 8.449, 14.074], [7.01, 4.426, 11.695], [7.204, 8.322, 10.321], [9.287, 2.687, 11.986], [6.831, 1.742, 11.749], [0.483, 9.086, 11.387], [9.304, 6.249, 5.33], [7.235, 2.443, 5.748], [7.643, 9.903, 6.149], [7.726, 0.898, 5.457], [8.56, 3.288, 9.637], [2.467, 6.857, 11.414], [0.268, 4.088, 5.413], [0.856, 7.983, 5.515], [8.375, 4.706, 22.874], [9.185, 8.059, 18.962], [1.831, 2.953, 22.498], [5.611, 1.027, 15.706], [8.373, 1.206, 22.87], [0.36, 9.954, 21.113], [9.746, 8.203, 21.399], [4.342, 1.102, 19.321], [5.143, 8.597, 15.317], [0.358, 2.955, 21.111], [2.772, 10.089, 18.809], [2.218, 4.318, 11.158], [1.942, 1.331, 18.449], [3.083, 9.961, 20.915], [1.34, 6.314, 17.194], [1.832, 9.954, 22.5], [1.832, 6.452, 22.494], [7.083, 6.453, 22.502], [5.1, 3.011, 17.809], [3.004, 3.055, 18.714], [4.498, 8.206, 21.396], [5.582, 0.93, 17.697], [3.126, 8.206, 22.866], [8.422, 10.099, 18.685], [8.103, 6.18, 18.806], [6.622, 6.918, 17.829], [7.079, 2.953, 22.499], [2.011, 9.343, 11.914], [8.713, 2.949, 18.712], [10.486, 7.73, 17.175], [0.683, 1.205, 22.926], [7.461, 1.447, 18.121], [3.126, 4.703, 22.865], [9.746, 1.204, 21.399], [1.713, 1.926, 15.482], [5.935, 8.208, 22.927], [5.608, 2.953, 21.108], [4.121, 8.171, 19.192], [1.526, 8.476, 18.475], [4.621, 4.69, 19.27], [6.424, 1.843, 14.063], [3.084, 6.455, 20.91], [8.256, 1.48, 14.156], [5.61, 6.456, 21.112], [4.493, 1.203, 21.399], [0.685, 4.707, 22.924], [0.683, 2.434, 13.802], [8.334, 9.954, 20.915], [7.081, 9.954, 22.499], [9.744, 4.704, 21.399], [8.376, 8.204, 22.872], [5.149, 8.074, 17.288], [0.685, 8.201, 22.925], [2.675, 6.572, 18.737], [10.14, 4.186, 13.417], [9.472, 4.724, 19.364], [2.045, 4.702, 19.092], [10.429, 1.248, 16.184], [0.182, 4.774, 15.379], [8.332, 6.454, 20.916], [0.36, 6.453, 21.105], [5.934, 4.704, 22.923], [9.606, 1.181, 19.307], [8.408, 4.894, 13.851], [4.497, 4.704, 21.394], [5.932, 1.203, 22.925], [3.079, 2.95, 20.912], [3.125, 1.206, 22.874], [2.478, 3.384, 16.714], [8.33, 2.958, 20.915], [9.297, 3.65, 16.953], [5.612, 9.955, 21.106], [9.976, 0.04, 15.904], [9.904, 1.042, 13.109], [5.415, 0.268, 13.107], [3.825, 6.479, 17.064], [2.275, 0.078, 15.392], [4.067, 9.997, 17.258], [6.561, 9.616, 18.109], [6.108, 8.144, 13.563], [10.462, 7.677, 15.212], [2.878, 4.349, 14.102], [10.014, 10.035, 14.588], [6.967, 4.29, 18.714], [6.12, 3.747, 14.16], [3.511, 3.246, 13.577], [4.101, 10.345, 14.874], [2.413, 5.185, 15.858], [9.756, 4.808, 16.439], [5.615, 4.028, 18.579], [9.507, 9.699, 16.936], [9.261, 6.015, 17.041]]}, "structure_after_r2SCAN": {"cell_angstrom": [10.5, 10.5, 28.0], "elements": "O O O Si O O Si Si O O O O O O Si O O Si Si O O O Si O O Si Si Si Si O O O Si Si O O O O O O O O O Si O Si O O O O O O Si Si Si O Si O Si O Si O O Si O Si Si O O O O O O O Hf O O O Hf O O O Hf O O O O Hf Hf Hf O Hf Hf Hf O Hf Hf O Hf O Hf Hf O O O Hf Hf O O O O O Hf O O O Hf O O O Hf Hf O Hf O Hf Hf O O O O O O O O O Hf O O O O O O O B Sc O O O O O Sc O O O O O B Sc Sc B B O O", "tags": "00101011101100111000011000001111010101111000110011001100011111110000110021212221121112122211212111211121221221111212221222212111111222112222121211111111111111111111", "positions_angstrom": [[1.993, 1.491, 8.668], [4.124, 2.274, 7.271], [10.236, -0.16, 11.425], [9.264, 4.665, 5.746], [8.674, 8.771, 9.683], [5.684, 2.677, 5.239], [4.883, 9.413, 9.18], [3.837, 3.982, 10.872], [8.136, 0.801, 10.032], [8.797, 4.752, 7.301], [6.896, 9.199, 11.519], [0.848, 5.79, 9.528], [2.145, 7.383, 7.731], [10.11, 0.345, 8.423], [6.474, 5.252, 10.507], [10.467, 7.962, 12.401], [3.854, 3.216, 9.463], [0.971, 0.713, 7.66], [4.201, 2.12, 5.665], [4.209, 0.537, 5.303], [8.827, 8.846, 5.756], [3.606, 1.904, 14.091], [8.74, 10.255, 8.982], [0.707, 1.694, 6.378], [6.186, 9.282, 5.736], [2.077, 8.446, 6.498], [9.853, 7.606, 6.066], [4.667, 9.713, 6.124], [6.105, 0.177, 11.459], [4.204, 3.094, 12.17], [6.225, 5.898, 13.288], [6.75, 4.802, 8.968], [0.854, 7.152, 8.696], [7.06, 4.557, 13.263], [7.365, 2.613, 7.37], [4.868, 5.242, 10.721], [4.688, 10.034, 7.712], [3.756, 8.578, 9.972], [0.271, 5.325, 12.099], [0.768, 8.342, 9.831], [4.351, 8.228, 12.659], [10.065, 7.369, 7.692], [2.804, 2.816, 5.092], [7.881, 3.848, 8.288], [5.258, 0.2, 10.106], [8.175, 2.24, 10.839], [1.689, 9.894, 7.103], [1.978, 3.761, 7.369], [8.287, 7.819, 13.889], [7.197, 6.702, 10.772], [3.549, 8.567, 5.823], [7.71, 10.076, 7.759], [3.249, 8.217, 11.493], [1.431, 5.629, 11.048], [2.926, 2.761, 8.238], [8.186, 3.61, 5.073], [1.425, 3.113, 5.984], [6.13, 8.373, 9.112], [9.856, 8.034, 13.898], [7.136, 4.204, 11.589], [7.272, 8.214, 10.227], [9.303, 2.489, 11.971], [6.796, 1.675, 11.698], [0.604, 9.014, 11.32], [9.304, 6.249, 5.33], [7.235, 2.443, 5.748], [7.643, 9.903, 6.149], [7.726, 0.898, 5.457], [8.586, 3.214, 9.595], [2.473, 6.793, 11.428], [0.268, 4.088, 5.413], [0.856, 7.983, 5.515], [8.56, 4.039, 22.586], [9.316, 7.432, 18.718], [2.015, 2.286, 22.21], [5.482, 0.43, 15.458], [8.557, 0.54, 22.582], [0.544, 9.288, 20.825], [9.93, 7.537, 21.111], [4.505, 0.453, 19.039], [5.451, 8.063, 15.121], [0.542, 2.289, 20.823], [2.921, 9.485, 18.542], [2.274, 4.276, 11.011], [2.146, 0.733, 18.075], [3.267, 9.294, 20.627], [1.386, 5.704, 17.092], [2.016, 9.287, 22.212], [2.016, 5.786, 22.206], [7.267, 5.787, 22.214], [5.288, 2.35, 17.498], [3.192, 2.461, 18.408], [4.682, 7.539, 21.108], [5.699, 0.24, 17.404], [3.31, 7.539, 22.578], [8.536, 9.469, 18.45], [8.239, 5.508, 18.544], [6.721, 6.224, 17.62], [7.263, 2.286, 22.211], [2.124, 9.335, 11.838], [8.877, 2.288, 18.376], [10.617, 7.184, 16.985], [0.867, 0.538, 22.638], [7.588, 0.781, 17.855], [3.31, 4.036, 22.576], [9.93, 0.537, 21.111], [1.863, 1.413, 15.264], [6.119, 7.541, 22.638], [5.792, 2.286, 20.82], [4.288, 7.503, 18.95], [1.659, 7.894, 18.261], [4.809, 4.014, 18.979], [6.214, 1.557, 14.0], [3.269, 5.789, 20.622], [8.01, 0.951, 14.047], [5.795, 5.789, 20.824], [4.677, 0.536, 21.111], [0.869, 4.04, 22.636], [0.696, 1.994, 13.704], [8.518, 9.288, 20.627], [7.265, 9.287, 22.21], [9.928, 4.038, 21.111], [8.56, 7.537, 22.584], [5.304, 7.427, 17.047], [0.869, 7.535, 22.637], [2.806, 5.972, 18.52], [10.348, 3.852, 13.28], [9.641, 4.048, 19.064], [2.245, 4.079, 18.87], [10.562, 0.762, 16.067], [0.313, 4.314, 15.239], [8.517, 5.787, 20.628], [0.544, 5.787, 20.816], [6.118, 4.037, 22.635], [9.763, 0.527, 19.024], [8.588, 4.537, 13.762], [4.681, 4.037, 21.106], [6.116, 0.537, 22.637], [3.263, 2.283, 20.623], [3.309, 0.539, 22.586], [2.628, 2.898, 16.465], [8.514, 2.291, 20.626], [9.282, 3.129, 16.617], [5.796, 9.288, 20.818], [10.117, -0.442, 15.765], [9.732, 0.751, 13.104], [5.305, 0.104, 12.858], [3.888, 5.908, 16.788], [2.45, -0.403, 15.04], [4.169, 9.284, 17.022], [6.694, 8.95, 17.817], [6.394, 7.763, 13.375], [10.732, 7.24, 15.004], [2.657, 4.081, 13.787], [10.112, 9.626, 14.429], [7.141, 3.618, 18.45], [6.242, 3.492, 14.137], [3.467, 3.043, 13.365], [4.19, 9.574, 14.437], [2.445, 4.725, 15.674], [9.808, 4.297, 16.2], [5.801, 3.353, 18.283], [9.671, 9.152, 16.741], [9.344, 5.502, 16.779]]}, "run_times": ["melt and quench of 2 cells with the learned potential PET-MAD, 64 runs (164 atoms): 2,344 to 6,112 s each on 4 vCPUs (AMD EPYC, Intel Xeon).", "r²SCAN relaxation, 128 runs (164 atoms): 100 to 1,274 s each on 16 vCPUs (AMD EPYC, Intel Xeon).", "HSE06 single point, 4 runs (164 atoms): 484 to 896 s each on 16 vCPUs (AMD EPYC, Intel Xeon)."]}